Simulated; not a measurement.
{"kind": "the pinning of a ferroelectric domain wall by a point defect", "material": "ZnO", "phase": "wurtzite (P6₃mc), whose non-polar parent has flat hexagonal layers. That phase is assumed, and needn't be the stable one, nor switch in practice", "condition": "on its own relaxed lattice", "wall": "180° wall on (21-30), an IDB* with a kink every 2½ cells, whose step moves those kinks", "defect": "a vacancy of O, neutral", "site": "at (0.667, 0.333, 0) of the non-polar parent's cell", "method": "Plane-wave PAW DFT at 0 K, with no applied field and no zero-point energy, in our DFT code, whose builds are named with the runs below. The main method is r²SCAN+rVV10, on whose forces the structures were relaxed. The periodic cell has 216 sites and two walls, and is 29 Å long. Its vectors are held at the clean cell's, midway through a step. The defect repeats every 8.5 Å along the wall, one to 89 Å², and every energy is for that area. One wall was put at 8 places, 1.1 Å apart. At each, the defect began on its own site, wherever the switching had carried that, and its diffusion wasn't searched. Deep in a domain the defect lies 8.8 Å or more from either wall. Each time DFT relaxed it, the learned potential PET-MAD then relaxed 11 shaken copies, and DFT tried the lowest other forms that it found, and those from the wall's other places, if any. A wall's stated distance leaves out any slide or lean of under a fifth of a step. At its lowest place, the host's moves and any empty site count from a clean cell whose wall lies only about there, which can shift them by 0.1 Å or more. A climbing elastic band joins each place to the next. It began on the clean wall's path, and on another too where PET-MAD found a lower one from other orders of the moving rows. The values in r²SCAN, PBEsol, LDA and HSE06 are single points on the main method's structures, stretched to each one's own lattice, which tend to agree better than separate relaxations would. Our DFT code's energies are on a shifted 2×2×1 k-mesh, at a cutoff of 540 eV (510 in HSE06). Its search for lower electronic states was on for each of those points. They began as closed shells, and all of the main method's were also tested with spin.", "numerical_checks": "For 55 cases in AlN, GaN and ZnO, a cell of 1.5 or 2 times the area, with longer columns, changed 54 bindings by 0.012 eV on average (7% of their mean size, and 0.15 eV at most, though some under 0.04 eV rose by half or more), and one by 0.22 eV, or 46% (GaN's N vacancy with a charge of +3, which took another form in the wider cell). But the barrier through the defect, less the clean wall's, fell in 46 of the 47 that have one, on average by about 100% of its mean size, and in nine enough to change its sign. For three defects in PbTiO₃, at 2.25 times the area, those two changes were 27% and 87%. For six at HfO₂'s Pbca wall, at twice the area, they were 7% and 104%, and for a charged vacancy the second changed sign. At another of HfO₂'s (010) walls three bindings fell by 8 to 38%, most for a charged vacancy that had held the wall partway through a step. So barriers, and such bindings, hold only for the cell that is named. Other walls of fluorites, and the niobates, hadn't been compared so. In 16 cases VASP's bindings on the same structures differed by 4% on average. Three times as many shaken copies changed none of 15 defects in AlN, HfO₂ and PbTiO₃ by over 1 meV, but shakes can miss a lower form altogether. Only fluorites can have had such starts, and the method says if they did. ", "series": ["The 180° wall on (21-30), an IDB* with a kink every 2½ cells, whose step moves those kinks, in ZnO, on its own relaxed lattice, with a defect at (0.667, 0.333, 0) of the non-polar parent's cell, in a supercell of 216 sites, changing the defect"], "lab_check": "No measured barrier or binding energy was found, nor any directly measured wall energy, so those are unchecked. The main method met five of six marks on walls' structure and gap, which were set beforehand. At GaN's (10-10) wall one domain's Ga layers lie 7.5 pm along c from the other's N layers, against a measured 8 ± 1 (7% less), and the wall expands by 4.7 pm, against 0 ± 4, which is the miss (1.7% of the planes' spacing; Labat et al., doi:10.1021/acsnano.5b03857). That plane is lower than (11-20), as is seen. The gap there is unchanged within 0.4%, where luminescence suggests a fall of 0.55% (arXiv:1607.04036). That met its mark only barely, so small changes of a gap shouldn't be trusted. In GaN with 31% Sc, the steps between facing columns are 2% larger for the metals, and 15% smaller for N, than those imaged in a film that its authors modelled at that share (arXiv:2312.08645).", "frame": "The wall lies in the xy plane, with the domain A above it and B below, and a step moves it upwards, so that B grows. From the non-polar parent, A's cations are shifted against its anions towards +x, and B's towards −x, and at a 90° wall both towards +z as well. A row is a line of atoms along x.", "meanings": "The binding energy is how far the lowest of the wall's places lies below the defect deep in the domain that it prefers. It's about zero or negative for a defect that repels the wall. The highest climb is the largest rise from any place to a later one as the wall passes, where steps beyond those calculated are taken to have the clean barrier.", "binding_energy_eV": {"r²SCAN+rVV10": 0.102, "r²SCAN": 0.104, "PBEsol": 0.102, "LDA": 0.108, "HSE06": 0.108}, "energy_deep_in_B_less_that_deep_in_A_eV": {"r²SCAN+rVV10": 0.0, "r²SCAN": 0.001, "PBEsol": 0.0, "LDA": -0.001, "HSE06": 0.003}, "clean_wall's_barrier_eV": {"r²SCAN+rVV10": 0.491, "r²SCAN": 0.486, "PBEsol": 0.482, "LDA": 0.524, "HSE06": 0.486}, "barrier_of_the_step_through_the_defect_upwards_and_downwards_eV": {"r²SCAN+rVV10": [0.318, 0.318], "r²SCAN": [0.328, 0.328], "PBEsol": [0.366, 0.366], "LDA": [0.393, 0.392], "HSE06": [0.352, 0.353]}, "highest_climb_to_pass_the_defect_upwards_and_downwards_eV": {"r²SCAN+rVV10": [0.594, 0.594], "r²SCAN": [0.591, 0.59], "PBEsol": [0.584, 0.584], "LDA": [0.633, 0.633], "HSE06": [0.596, 0.594]}, "agreement": "The methods agree on the sign of the defect's binding energy to the wall, and span 6% of the largest value. The methods agree on the sign of the barrier of the step through the defect, as the mean of its two directions, less the clean wall's, and span 33% of the largest value. The methods agree on the sign of the highest climb to pass the defect, in the harder direction, less the clean wall's barrier, and span 8% of the largest value.", "as_the_wall_passes": {"states": ["defect deep in A", "wall 3.9 Å below the defect", "top of band 1", "wall 2.8 Å below the defect", "top of band 2", "wall 1.8 Å below the defect", "top of band 3", "wall 0.7 Å below the defect", "top of band 4", "wall 0.4 Å above the defect", "top of band 5", "wall 1.4 Å above the defect", "top of band 6", "wall 2.5 Å above the defect", "top of band 7", "wall 3.5 Å above the defect", "defect deep in B"], "energies_eV": {"r²SCAN+rVV10": [0.0, -0.004, 0.434, -0.065, 0.377, -0.102, 0.38, -0.098, 0.22, -0.098, 0.427, -0.064, 0.434, -0.058, 0.477, 0.0, 0.0], "r²SCAN": [0.0, -0.003, 0.434, -0.06, 0.379, -0.097, 0.377, -0.104, 0.224, -0.104, 0.417, -0.069, 0.426, -0.053, 0.476, 0.001, 0.001], "PBEsol": [0.0, -0.003, 0.428, -0.057, 0.376, -0.093, 0.375, -0.102, 0.264, -0.102, 0.412, -0.069, 0.421, -0.051, 0.47, -0.001, 0.0], "LDA": [0.0, -0.004, 0.46, -0.068, 0.401, -0.109, 0.402, -0.109, 0.284, -0.109, 0.452, -0.071, 0.459, -0.06, 0.508, -0.001, -0.001], "HSE06": [0.0, 0.001, 0.454, -0.04, 0.406, -0.072, 0.396, -0.107, 0.245, -0.108, 0.41, -0.076, 0.423, -0.036, 0.486, 0.005, 0.003]}}, "in_r²SCAN+rVV10": {"clean_wall_energy_mJ_per_m2": 209, "single_domain": {"lattice_Å": {"a": 3.226, "c": 5.195}, "change_of_polarisation_as_the_wall_passes_by_Berry_phases_µC_per_cm2": 170.3}, "deep_in_A": {"a vacancy of O": {"distances_of_the_nearest_counter_ions_from_the_empty_site_Å": [1.71, 1.71, 1.72, 1.73, 3.25]}, "furthest_move_of_a_host_atom": "Zn, by 0.26 Å"}, "deep_in_B": {"a vacancy of O": {"distances_of_the_nearest_counter_ions_from_the_empty_site_Å": [1.71, 1.72, 1.72, 1.72, 3.25]}, "furthest_move_of_a_host_atom": "Zn, by 0.26 Å"}, "at_the_lowest_of_the_wall's_places": {"a vacancy of O": {"distances_of_the_nearest_counter_ions_from_the_empty_site_Å": [1.68, 1.69, 1.69, 1.74, 3.26]}, "furthest_move_of_a_host_atom": "Zn, by 0.29 Å"}}, "from_the_last_filled_level_to_the_first_empty_one_on_the_k-mesh_deep_in_A_deep_in_B_and_at_the_lowest_place_eV": {"r²SCAN+rVV10": [2.03, 2.04, 2.04], "HSE06": [2.86, 2.87, 2.9], "with_the_walls_and_no_defect": {"r²SCAN+rVV10": 2.1, "HSE06": 3.34}}, "structure_in_r²SCAN+rVV10": {"about": "The atoms within 3.9 Å of the defect at the lowest of the wall's places, in Å from it.", "atoms": ["Zn -1.681 -0.017 -0.033", "Zn 0.524 -1.576 -0.287", "Zn 0.522 1.060 -1.211", "Zn 0.569 0.561 1.549", "O -2.519 0.594 1.680", "O -2.508 -1.774 -0.337", "O -2.519 1.161 -1.371", "O 2.544 -1.780 -0.302", "O 2.543 1.204 -1.354", "O 0.033 2.951 -1.029", "O 0.024 -0.584 3.076", "O 2.546 0.614 1.731", "O 0.027 2.407 2.044", "O 0.022 -2.995 1.004", "O 0.499 -2.417 -2.101", "O 0.496 0.596 -3.153", "Zn 3.263 0.001 -0.002", "Zn -1.995 2.992 -1.028", "Zn -1.951 -0.613 3.131", "Zn -1.947 2.434 2.086", "Zn 0.648 -2.433 2.789", "Zn -1.951 -3.045 1.039", "Zn -0.058 -1.233 -3.556", "Zn 0.639 3.702 0.670"]}, "run_times": ["r²SCAN+rVV10 relaxation of the unit cell in our DFT code, with starts or steps proposed by the learned potential PET-MAD, and its Berry phases (4 atoms): 22 s on 8 vCPUs (AMD EPYC).", "r²SCAN+rVV10 relaxations and elastic bands of a clean wall in our DFT code, with starts or steps proposed by the learned potential PET-MAD (108 atoms): 1,025 s on 8 vCPUs (AMD EPYC).", "r²SCAN+rVV10 single points in our DFT code, with a search for lower electronic states (108 atoms): 145 s on 8 vCPUs (AMD EPYC).", "r²SCAN+rVV10 relaxations and elastic bands of the clean wall in the defect's cell, in our DFT code, with starts or steps proposed by the learned potential PET-MAD (216 atoms): 2,469 s on 32 vCPUs (AMD EPYC).", "r²SCAN+rVV10 relaxations of the defect with the wall at one place, in our DFT code, with starts or steps proposed by the learned potential PET-MAD, 10 runs (215 atoms): 129 to 266 s each on 16 vCPUs (AMD EPYC, Intel Xeon).", "r²SCAN+rVV10 relaxations in our DFT code, where the defect's forms at the wall's places differed, from each other's: 5 s on 16 vCPUs (AMD EPYC).", "r²SCAN+rVV10 elastic bands of one step of the wall, in our DFT code, with starts or steps proposed by the learned potential PET-MAD, 7 runs (215 atoms): 788 to 2,661 s each on 16 vCPUs (AMD EPYC, Intel Xeon).", "r²SCAN+rVV10 single points in our DFT code, with a search for lower electronic states, 2 runs (215 to 216 atoms): 410 to 8,339 s each on 16 vCPUs (AMD EPYC, AMD EPYC 9755).", "r²SCAN relaxation of the unit cell in our DFT code, with starts or steps proposed by the learned potential PET-MAD, and its Berry phases (4 atoms): 23 s on 8 vCPUs (AMD EPYC).", "r²SCAN single points in our DFT code, with a search for lower electronic states, 2 runs (215 to 216 atoms): 437 to 1,294 s each on 16 vCPUs (AMD EPYC, Intel Xeon 6975P-C).", "PBEsol relaxation of the unit cell in our DFT code, with starts or steps proposed by the learned potential PET-MAD, and its Berry phases (4 atoms): 19 s on 8 vCPUs (AMD EPYC).", "PBEsol single points in our DFT code, with a search for lower electronic states, 2 runs (215 to 216 atoms): 432 to 1,361 s each on 16 vCPUs (Intel Xeon).", "LDA relaxation of the unit cell in our DFT code, with starts or steps proposed by the learned potential PET-MAD, and its Berry phases (4 atoms): 22 s on 8 vCPUs (AMD EPYC).", "LDA single points in our DFT code, with a search for lower electronic states, 2 runs (215 to 216 atoms): 385 to 1,835 s each on 16 vCPUs (AMD EPYC, Intel Xeon).", "HSE06 relaxation of the unit cell in our DFT code, with starts or steps proposed by the learned potential PET-MAD (4 atoms): 25 s on 8 vCPUs (AMD EPYC).", "HSE06 single points in our DFT code, with a search for lower electronic states, 2 runs (215 to 216 atoms): 5,694 to 14,344 s each on 32 vCPUs (AMD EPYC, Intel Xeon)."]}